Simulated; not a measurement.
{"formula": "Fe6CoRh", "space_group": "Cmmm", "property": "magnetic ground state among collinear orders", "method": {"name": "r²SCAN", "program": "dft", "known_error": "On metals of V to Ni other than oxides and halides in our tests, it told rightly whether a magnet has a net moment or is an antiferromagnet in 82 of 96, made strong magnets' net moments 14% too large on average, and gave moments to 13 of 22 that have no magnetic order. Its competing phases and elements may have used any of our builds. Put on one zero, their energies agreed within 0.13 meV per atom in nine of ten, but about one magnetic run in fifty ended in another state."}, "notes": ["The moments are spins alone, and a site's is that within a sphere whose radius is about 0.4 of its atom's shortest bond.", "A label such as Fe1 counts that element's sites, in the structure's order.", "Moments that are too large can reverse the polarisation's sign, as they do in iron.", "r²SCAN puts the magnetic metals Cr, Fe and Co too low in energy beside many of their compounds, so one that has been made can seem unstable, most of all where that element is among its competing phases.", "In our tests r²SCAN made most magnetic metals' net moments too large, a few by over half. A weak moment can be several times too large, and even a large one may not be real."], "caution": "Some of these results are doubtful; see the notes after them.", "structure": {"cell": {"a": 5.765, "b": 8.195, "c": 4.085}, "sites": [["Fe", "4e", 0.25, 0.25, 0], ["Fe", "4h", 0.2398, 0, 0.5], ["Fe", "4j", 0, 0.2509, 0.5], ["Co", "2a", 0, 0, 0], ["Rh", "2b", 0.5, 0, 0]], "relaxed_in": "r²SCAN", "starting_structure": "a calculated one from the Alexandria database"}, "values": {"magnetic_order": "ferromagnetic", "kind_of_order_is_decided_in_this_method": true, "net_moment_μB_per_formula_unit": 19.38, "magnetisation_T": 2.34, "site_moments_μB": {"Fe1": 3.0, "Fe2": 3.0, "Fe3": 2.77, "Co": 1.95, "Rh": 0.93}, "spin_polarisation_at_fermi_level_percent": -20, "list_of_orders": [{"order": "parallel spins", "energy_meV_per_magnetic_atom": 0}, {"order": "spins opposed in half of the Co–Fe2 pairs at 2.47 Å, none of the Fe2–Fe3 pairs at 2.48 Å and none of the Co–Fe1 pairs at 2.50 Å", "energy_meV_per_magnetic_atom": 222}, {"order": "spins opposed in none of the Co–Fe2 pairs at 2.47 Å, half of the Fe2–Fe3 pairs at 2.48 Å and half of the Co–Fe1 pairs at 2.50 Å", "energy_meV_per_magnetic_atom": 224}, {"order": "spins opposed in all of the Co–Fe2 pairs at 2.47 Å, all of the Fe2–Fe3 pairs at 2.48 Å and none of the Co–Fe1 pairs at 2.50 Å", "energy_meV_per_magnetic_atom": 405}]}, "ground_state": {"method": "r²SCAN", "program": "dft", "energy_above_hull_meV_per_atom": 14}, "notes_on_the_results": {"notes": ["By their coarse meshes of k-points, the list's energies can be several meV off.", "The polarisation is averaged over about 0.1 eV, and is negative since it favours the minority spin.", "This is the lowest state found from 24 collinear starts. The list's distances and energies, per Fe or Co atom, are from rougher runs with fewer k-points, on the structure relaxed from parallel spins. With the two compared states relaxed and with the full k-points, the best other state lies 210 meV per Fe or Co atom higher. The list leaves out further states, from +313 up.", "The ground state leaves out spin–orbit coupling, which is strong on Rh, and can change or remove the moments, and with them the order and any gap."]}}